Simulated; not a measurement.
{"formula": "Cu2In2SeS3", "space_group": "C2", "property": "point defect", "of": {"defect": "Sn on In's site"}, "method": {"name": "r²SCAN supercell at one k-point, searched from several starting structures in PBEsol, corrected for its size, and set against HSE06's band edges", "program": "VASP 6.6.1, with our DFT code for the band edges and the permittivity, and pydefect 0.10.1 for the correction", "known_error": "Twenty donors' levels were 0.15 eV from measured ones on average, but the seven deeper than 0.1 eV were 0.4 off and the worst 1.4; formation energies were 0.5 eV off for Schottky and Frenkel pairs, nearly all in halides, and a like calculation of neutral oxygen vacancies was 0.8 eV off."}, "notes": ["Charges from +1 to −1 were calculated, in a supercell of 48 atoms whose images lie 10.5 Å apart. There, at one mean-value k-point, away from Γ, VASP relaxed nine defect structures with PBEsol, and then, with r²SCAN, the best at each charge that the defect held. A relaxation stops, often at its first step in the second functional, once it is predicted to gain under 4 meV more in the first or 8 meV in the second, and that gain is counted. One that runs out of steps may have up to 50 meV left. The size correction (after Kumagai and Oba) uses a static permittivity of 11.1 to 11.9 by axis, from our DFT code's perturbation theory with r²SCAN. That functional gives this crystal a direct gap of only 0.29 eV, so the permittivity is a rough one, from a coarse k-mesh that avoids the points of high symmetry.", "Only the nearest neighbours are listed, so longer bonds may be left out.", "The remaining notes are on the crystal's structure and ground state.", "r²SCAN puts Cu's and Ag's filled d levels too high, so such a compound's gap is typically 0.6 to 1.1 eV too narrow, and can close."], "caution": "Some of these results are doubtful; see the notes after them.", "structure": {"cell": {"a": 12.565, "b": 5.593, "c": 5.586, "beta": 116.28}, "sites": [["Cu", "4c", 0.1324, 0, 0.3984], ["In", "4c", 0.1263, 0.4805, 0.8717], ["Se", "2a", 0, 0.7727, 0], ["S", "2b", 0, 0.2086, 0.5], ["S", "4c", 0.25, 0.7368, 0.7243]], "relaxed_in": "r²SCAN", "starting_structure": "a calculated one from the Open Quantum Materials Database"}, "values": {"host_band_gap_eV": 1.09, "stable_charges": [1, 0], "transition_levels": [{"charges": "+1/0", "above_valence_band_eV": 1.05, "below_conduction_band_eV": 0.03}], "formation_energy_with_fermi_level_at_valence_band_top_eV": {"+1": -0.23, "0": 0.82, "-1": 2.09}, "formation_energy_with_fermi_level_in_mid_gap_eV": 0.31, "growth_for_these_energies": {"favours_the_defect": "most", "chemical_potentials_from_elements_at_0_K_eV": {"Sn": -0.27, "In": -0.95}, "in_equilibrium_with": ["solid CuInS₂ from the Materials Project", "solid SnSe from the Materials Project", "solid Cu₃SnS₄ from Alexandria"]}, "unpaired_electrons": {"+1": 0, "0": 1}}, "ground_state": {"method": "r²SCAN", "program": "our DFT code", "energy_above_hull_meV_per_atom": 3, "magnetic_order": "none"}, "notes_on_the_results": {"notes": ["Aligned by the mean electrostatic potential, HSE06's valence-band top lies 0.66 eV below r²SCAN's, and its conduction-band bottom 0.12 eV above r²SCAN's, whose gap is 0.30 eV with the supercell's settings. Unless it is said below, a deep level stays put while those edges move, so its depth changes by that edge's shift.", "No negative state was found to be stable in the gap (though the crossing (0/−1) lies only 0.18 eV inside the conduction band).", "At a charge of +1, it has 3 S at 2.47 Å and 1 Se at 2.58 Å, where In had 3 S at 2.50 Å and 1 Se at 2.59 Å. At a charge of 0, with one unpaired electron and 73% of the atoms' spin on one Sn, three S and one Se, it has 3 S at 2.61 to 2.64 Å and 1 Se at 2.70 Å, where In had 3 S at 2.50 Å and 1 Se at 2.59 Å.", "These energies put the crystal 3 meV per atom above its competing phases of other formulas, which is within the functional's error, so it is taken as level with them, which narrows the chemical potentials' range or fixes them.", "Not every starting structure settled in the search for a distortion that traps an electron at a charge of +1, so a lower state at a charge of 0 may have been missed.", "With the Fermi level less than 0.23 eV above the valence-band top its energy is below zero, so it would form until it had pushed the Fermi level back."]}, "run_times": {"this_property": ["Our DFT code, r²SCAN single point (8 atoms, 48 k-points): 8 s on 4 vCPUs (AMD EPYC).", "Our DFT code, HSE06 single point (8 atoms, 100 k-points): 77 s on 16 vCPUs (AMD EPYC).", "Our DFT code, r²SCAN single point with band energies (8 atoms, 135 k-points, bands at 4 k-points): 17 s on 4 vCPUs (AMD EPYC).", "Our DFT code, r²SCAN DFPT permittivity and Born charges with their ground state (8 atoms, 48 k-points): 1.9 min on 16 vCPUs (AMD EPYC).", "Our DFT code, r²SCAN DFPT Γ-point phonons with their ground state (8 atoms, 48 k-points): 12 min on 16 vCPUs (AMD EPYC).", "pydefect, finite-size charge corrections, 8 runs: 1 to 3 s each on 4 vCPUs (AMD EPYC), summing to 20 s.", "Its runs, timed or not, include those on the perfect crystal, and any on an element, but not those behind its hull of competing phases."]}}